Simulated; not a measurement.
{"formula": "Sr2ZnN2", "space_group": "I4/mmm", "property": "point defect", "of": {"defect": "Zn on Sr's site"}, "method": {"name": "r²SCAN supercell at one k-point, searched from several starting structures in PBEsol, corrected for its size, and set against HSE06's band edges", "program": "VASP 6.6.1, with our DFT code for the band edges and the permittivity, and pydefect 0.10.1 for the correction", "known_error": "This sort of defect wasn't checked systematically, but donors' levels deeper than 0.1 eV were 0.4 eV from measured ones on average, and anion vacancies' 0.6 eV; formation energies were 0.5 eV off for Schottky and Frenkel pairs, nearly all in halides, and a like calculation of neutral oxygen vacancies was 0.8 eV off."}, "notes": ["N₂ is taken as no richer than at 1000 K and 1 bar, and all else is at 0 K.", "An electron that might trap itself beside it wasn't sought. Only the nearest neighbours are listed, so longer bonds may be left out.", "The remaining notes are on the crystal's structure and ground state.", "The gap in r²SCAN is typically 20 to 30% too narrow, by our tests."], "values": {"host_band_gap_eV": 1.67, "stable_charges": [0], "transition_levels": [], "formation_energy_with_fermi_level_at_valence_band_top_eV": {"+2": 3.21, "+1": 3.22, "0": 2.39, "-1": 4.41, "-2": 6.46}, "formation_energy_with_fermi_level_in_mid_gap_eV": 2.39, "growth_for_these_energies": {"favours_the_defect": "most", "chemical_potentials_from_elements_at_0_K_eV": {"Zn": -0.18, "Sr": -0.69}, "in_equilibrium_with": ["N₂ gas at 1000 K and 1 bar", "solid Sr₄Zn₅₁ from the Materials Project"]}, "opposite_growth": {"chemical_potentials_from_elements_at_0_K_eV": {"Zn": -0.54, "Sr": -0.51}, "in_equilibrium_with": ["N₂ gas at 1000 K and 1 bar", "solid Sr₂N from the Materials Project"], "adds_to_formation_energy_eV": 0.54}}, "structure": {"cell": {"a": 3.853, "c": 12.773}, "sites": [["Sr", "4e", 0, 0, 0.3415], ["Zn", "2a", 0, 0, 0], ["N", "4e", 0, 0, 0.1425]], "relaxed_in": "r²SCAN", "starting_structure": "a measured one from the Crystallography Open Database"}, "ground_state": {"method": "r²SCAN", "program": "our DFT code", "energy_above_hull_meV_per_atom": 0, "magnetic_order": "none"}, "notes_on_the_results": {"notes": ["Charges from +2 to −2 were calculated, in a supercell of 60 atoms whose images lie 10.9 Å apart. There, at one mean-value k-point, away from Γ, VASP relaxed 18 defect structures with PBEsol, and then, with r²SCAN, the best at each charge that the defect held. A relaxation stops, often at its first step in the second functional, once it is predicted to gain under 4 meV more in the first or 8 meV in the second, and that gain is counted. One that runs out of steps may have up to 50 meV left. The size correction (after Kumagai and Oba) uses a static permittivity of 15.4.", "Aligned by the mean electrostatic potential, HSE06's valence-band top lies 0.50 eV below r²SCAN's, and its conduction-band bottom 0.04 eV above r²SCAN's, whose gap is 1.13 eV with the supercell's settings. Unless it is said below, a deep level stays put while those edges move, so its depth changes by that edge's shift.", "The defect is neutral at every Fermi level, with no level in the gap. No positive state was found to be stable in the gap (though the crossing (+2/0) lies only 0.41 eV inside the valence band). No negative state was found to be stable in the gap (though the crossing (0/−1) lies only 0.35 eV inside the conduction band).", "At a charge of 0, it has 3 N at 2.05 to 2.08 Å, where Sr had 5 N at 2.54 to 2.73 Å (of which 2 N are now 3.64 Å away), and lies 0.9 Å off the site.", "At a charge of −2 it or the atoms near it can rearrange, but the best such structure that was found misses being stable by 0.73 eV where it comes nearest: it has 1 N at 2.24 Å and 1 Zn at 2.53 Å, where Sr had 5 N at 2.54 to 2.73 Å (of which 4 N are now 2.93 to 3.57 Å away), and lies 1.0 Å off the site."]}, "run_times": {"this_property": ["Our DFT code, r²SCAN single point (5 atoms, 100 k-points): 5 s on 4 vCPUs (AMD EPYC).", "Our DFT code, HSE06 single point with band energies (5 atoms, 147 k-points, bands at 3 k-points): 39 s on 16 vCPUs (AMD EPYC).", "Our DFT code, r²SCAN single point with band energies (5 atoms, 243 k-points, bands at 4 k-points): 7 s on 4 vCPUs (AMD EPYC).", "Our DFT code, r²SCAN DFPT Γ-point phonons, permittivity and Born charges with their ground state (5 atoms, 243 k-points, further k-points of its own for the field's response): 18 s on 16 vCPUs (AMD EPYC).", "pydefect, finite-size charge corrections, 20 runs: 2 to 3 s each on 4 vCPUs, summing to 49 s.", "Its runs, timed or not, include those on the perfect crystal, and any on an element, but not those behind its hull of competing phases."]}}